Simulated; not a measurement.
{"formula": "W2MoSe4S2", "space_group": "P3m1", "property": "refractive index and optical absorption", "method": {"name": "r²SCAN+rVV10 by independent particles, moved to HSE06's gap, without excitons, local fields, phonons or spin–orbit coupling", "program": "dft", "known_error": "In our tests on 54 crystals with direct gaps over 1.2 eV, it missed the refractive index measured below the gap by 3% on average, while Abbe numbers were about a quarter too high, and absorption near the edge was often only half the measured."}, "notes": ["Local fields would lower the index and the absorption most for light polarised perpendicular to its layers. In our tests on four layered semiconductors, that index less the one within the layers was 0.2 to 0.6 too high, so a large birefringence may be half the real one, and a small one many times too small or of the wrong sign. If p, d or f levels of W form a band edge, spin–orbit coupling mixes them, which can brighten a weak or forbidden transition, though not one that parity forbids, and can shrink the spread between polarisations.", "The onsets share the error of HSE06's gap. In our tests on 150 semiconductors to which it gave 1 to 4 eV, HSE06 missed the measured gap by 0.3 eV on average, and was up to about 1 eV too narrow in ionic ones.", "The remaining notes are on the crystal's structure and ground state.", "With spin–orbit coupling a gap in r²SCAN+rVV10 is usually too narrow, so it needn't be nearer the real one than the gap without."], "caution": "Some of these results are doubtful; see the notes after them.", "structure": {"cell": {"a": 3.254, "c": 19.983}, "sites": [["W", "1a", 0, 0, 0], ["W", "1a", 0, 0, 0.3498], ["Mo", "1b", "1/3", "2/3", 0.6695], ["Se", "1a", 0, 0, 0.5856], ["Se", "1a", 0, 0, 0.7533], ["Se", "1b", "1/3", "2/3", 0.0842], ["Se", "1b", "1/3", "2/3", 0.9158], ["S", "1b", "1/3", "2/3", 0.273], ["S", "1b", "1/3", "2/3", 0.4266]], "relaxed_in": "r²SCAN+rVV10", "starting_structure": "a calculated one from the Alexandria database"}, "values": {"refractive_index_at_long_wavelengths": 3.42, "electronic_permittivity": 11.7, "refractive_index_at_589_nm": 4.22, "refractive_index_at_589_nm_by_polarisation": {"across c": 4.66, "along c": 3.17}, "birefringence_at_long_wavelengths": 0.735, "birefringence_at_589_nm": 1.497, "abbe_number": null, "onset_of_direct_absorption_at_1_per_μm_eV": 1.89, "onset_above_band_gap_eV": 0.76, "onset_of_direct_absorption_at_10_per_μm_eV": 2.16, "direct_absorption_at_589_nm_per_μm": 8.7, "efficiency_of_an_ideal_solar_cell_0.5_μm_thick_by_direct_absorption_percent": 13.7}, "ground_state": {"method": "r²SCAN+rVV10", "program": "dft", "energy_above_hull_meV_per_atom": 21, "magnetic_order": "none"}, "notes_on_the_results": {"notes": ["Every transition is moved up by 0.27 eV, which makes the least direct gap 1.15 eV, as in HSE06. That is also its band gap, to within 0.02 eV.", "The transition across r²SCAN+rVV10's least direct gap, at H, is forbidden or nearly so: its Kane energy 2|p|²/m is under 0.01 eV. The first transition at that point whose mean Kane energy is 1 eV or more lies 0.77 eV higher.", "Direct absorption that is under 1 per μm, but can still matter in a thick piece, begins at the least direct gap of 1.15 eV.", "Some polarisation reaches 1 per μm at 1.88 eV, and at 2.51 eV all of them do, a spread of 0.62 eV. By axis, it is first reached at 1.88 eV across c and 2.51 eV along c.", "Up to 8 eV, the mean ε₂, smoothed by 0.1 eV, has peaks of 15 at 3.5 eV and 12 at 4.9 eV.", "Light of 589 nm lies above the direct gap, so the index there is the real part of a complex one, which we haven't tested and which can change fast with the wavelength. The mean index rises by 0.2872 from 656 to 486 nm, for an Abbe number of 11.2, which doesn't count, since the crystal absorbs at or near those wavelengths.", "Sunlight (AM1.5G) offers 43.4 mA/cm² above the band gap of 1.13 eV, of which a film 500 nm thick on a mirror, with no reflection at its front, absorbs 18.3. With only the radiative loss of a perfect absorber with that gap, a film's efficiency would be 13.7%.", "Spin–orbit coupling, which is left out, narrows the least direct gap by 0.32 eV, and may move the onsets by as much. The absorption at 589 nm could then be much stronger. A solar cell's efficiency could be far from this one.", "The remaining notes are on the crystal's structure and ground state.", "At its size, the gap in r²SCAN+rVV10 is typically 20 to 40% too narrow, by our tests, and can be under half the real one."]}, "run_times": {"this_property": ["HSE06 single point with band energies (9 atoms, 144 k-points, bands at 3 k-points): 61 s on 16 vCPUs (AMD EPYC).", "HSE06 single point (9 atoms, 144 k-points): 71 s on 16 vCPUs (AMD EPYC).", "r²SCAN+rVV10 single point with independent-particle optics, 2 runs (9 atoms, 225 k-points): 45 s (1 k-point for the optics, 29 empty bands) and 3.6 min (51 empty bands, k·p interpolation between the k-points) on 4 vCPUs (AMD EPYC).", "Together these used 52 vCPU-minutes."]}}